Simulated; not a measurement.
{"formula": "Rb2HgSiTe4", "space_group": "I-42m", "property": "band gap under pressure", "method": {"name": "r²SCAN+rVV10, from cells of slightly less and more volume with the shape and atoms relaxed, at 0 K", "program": "dft", "known_error": "In our tests of r²SCAN on nine mostly stiff crystals without moments, the gap's dE/d ln V was on average 1.0 eV from the measured one and its dE/dP 7 meV per GPa, though a soft crystal's error per GPa can be many times that."}, "notes": ["The slopes leave out spin–orbit coupling, which can change them.", "The remaining notes are on the crystal's structure and ground state.", "Without spin–orbit coupling, a narrow gap in r²SCAN+rVV10 of a compound of Sb, Te, Hg or Tl can be too wide as well as too narrow.", "With spin–orbit coupling a gap in r²SCAN+rVV10 is usually too narrow, so it needn't be nearer the real one than the gap without."], "values": {"gap_slope_with_pressure_meV_per_GPa": -95.0, "gap_slope_with_log_volume_eV": 1.95, "least_direct_gap_slope_with_log_volume_eV": 1.94, "hydrostatic_bulk_modulus_GPa": 20.5}, "structure": {"cell": {"a": 8.724, "c": 7.272}, "sites": [["Rb", "4c", 0, 0.5, 0], ["Hg", "2a", 0, 0, 0], ["Si", "2b", 0, 0, 0.5], ["Te", "8i", 0.1623, 0.1623, 0.2833]], "relaxed_in": "r²SCAN+rVV10", "starting_structure": "a calculated one, made by putting other elements into a structure from the Materials Project or the Crystallography Open Database and relaxing it with the learned potential PET-OMat"}, "ground_state": {"method": "r²SCAN+rVV10", "program": "dft", "energy_above_hull_meV_per_atom": 0, "band_gap_eV": 1.1, "band_gap_with_spin_orbit_eV": 0.86, "magnetic_order": "none"}, "notes_on_the_results": {"notes": ["With 2% less and more volume (steps of 0.02 in ln V), and the shape and atoms relaxed, the pressure changes by +0.43 and −0.39 GPa, which is a bulk modulus of 20.5 GPa. Each 1% of volume changes a by 0.39% and c by 0.23%.", "The r²SCAN+rVV10 gap changes by −39 meV when squeezed and by +39 meV when stretched, so dE/d ln V is 1.95 eV and dE/dP is −95.0 meV per GPa.", "The least direct gap changes by −40 meV when squeezed and by +38 meV when stretched, so its dE/d ln V is 1.94 eV and its dE/dP is −94.7 meV per GPa."]}, "run_times": {"this_property": ["r²SCAN+rVV10 relaxation in a fixed cell, 5 runs (8 atoms, 144 k-points): from 8 s (1 step) to 25 s (4 steps) on 16 vCPUs (Intel Xeon), summing to 81 s.", "r²SCAN+rVV10 single point with band energies, 3 runs (8 atoms, 32 k-points, bands at 13 k-points): 10 to 17 s each on 4 vCPUs (Intel Xeon), summing to 40 s.", "Together these used 24 vCPU-minutes."]}}